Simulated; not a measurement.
{"formula": "YBiOS2", "space_group": "P4/nmm", "property": "Bader charges", "method": {"name": "r²SCAN+rVV10, with Bader's analysis of the density", "program": "our DFT code", "known_error": "In our tests on over 100 crystals, our DFT code's and VASP's mean charges of an element differed by 0.01 e in the median, and by about 0.3 e at most, in perchlorates, where our DFT code's match a calculation with all the electrons."}, "notes": ["Sites are numbered by element in the order of the structure's list, and are given only where an element's atoms differ by 0.05 e or more.", "A Bader charge is not an oxidation state: in a salt it's usually smaller, and in an alloy it also counts how the atoms share the space.", "Our own script averages the atoms' charges, and gives any maximum of the density on a bond between two like atoms of a non-metal or metalloid to those atoms.", "The values leave out spin–orbit coupling.", "The remaining notes are on the crystal's structure and ground state.", "The ground state's two gaps alone don't show whether spin–orbit coupling has inverted the bands.", "Without spin–orbit coupling, the gap in r²SCAN+rVV10 of a compound of Pb, Bi or Po can be far wider than the real one, as it is in PbTe and Bi₂Te₃.", "With spin–orbit coupling a gap in r²SCAN+rVV10 is usually too narrow, unless the bands are inverted, so it needn't be nearer the real one than the gap without."], "values": {"mean_charges_e": {"Y": 2.19, "Bi": 1.33, "O": -1.41, "S": -1.06}, "charges_of_unlike_sites_e": {"S1": -0.97, "S2": -1.14}, "mean_basin_volumes_Å3": {"Y": 13.8, "Bi": 22.1, "O": 12.5, "S": 28.9}}, "structure": {"origin_choice": 2, "cell": {"a": 3.903, "c": 13.933}, "sites": [["Y", "2c", 0.25, 0.25, 0.0796], ["Bi", "2c", 0.25, 0.25, 0.6363], ["O", "2a", 0.75, 0.25, 0], ["S", "2c", 0.25, 0.25, 0.3933], ["S", "2c", 0.25, 0.25, 0.8164]], "relaxed_in": "r²SCAN+rVV10", "starting_structure": "a calculated one from the Open Quantum Materials Database"}, "ground_state": {"method": "r²SCAN+rVV10", "program": "our DFT code", "energy_above_hull_meV_per_atom": 56, "magnetic_order": "none"}, "run_times": {"this_property": ["Our DFT code, r²SCAN+rVV10 single point with Bader charges (10 atoms, 196 k-points): 12 s on 4 vCPUs (AMD EPYC)."]}}